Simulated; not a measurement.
{"series": "the step X• + H₂ → X–H + H (X is the site's own atom), at the dangling bonds in a stack of HfO₂/nitrided SiO₂ on Si(001)", "what_changes": "the site", "about": "These values are gathered from the members' own records, and the series may have further members that aren't given here. A pair of members is compared in the methods that have both. The methods disagree on it if two put it in opposite orders, each by more than any stated margin, and it's otherwise too close to tell if one is within that margin. Signs are counted likewise. A percentage is null where the mean size is within the margin. Agreement between methods doesn't show that they're right.", "quantities": [{"quantity": "the barrier from the start, in eV", "methods_and_checks": ["Plane-wave PAW DFT, with waves that fade out about a cutoff of 510 eV and end at 561, the one k-point (¼, ¼, ¼) and 0.01 eV of Gaussian smearing. A learned potential proposed each route, and r²SCAN and HSE06 each relaxed its ends and its elastic band, unless a member's note says otherwise. The other hybrids are single points on HSE06's path, and the other functionals on r²SCAN's. Each member has its own lowest route, so the partner atoms can differ, as well as what the series changes. A route has a start and an end. Each is this route's own local minimum, with the reactants or the products side by side, and their lowest form can lie well under it. A site alone was relaxed once from the clean stack's structure, with no search for lower forms. Against 10 measured activation energies of H₂'s reaction with dangling bonds and of the H's loss, with zero-point terms, HSE06 was 0.35 eV off on average (16% of their size). That missed our marks, but beat predicting no change between like cases. The others' mean misses were: HISS 0.36 eV (17%), r²SCAN 0.39 eV (18%). At the Si and Ge of a channel, its barriers counted from H₂ in the gas were on average 0.33 eV too low (21%), and its energies to free an H atom 0.48 eV too high (18%). Some of the measured barriers count from H₂ dissolved in the oxide, which could move that first error by 0.1 eV (6%) either way. Those are all in Si, SiGe, SiC or SiO₂, and no other material's, passivant's or step's energy was checked."], "members": [{"member": "a dangling bond on Si, backed by two Si and one O, at H101, 0.4 Å into the Si from interface 1, the upper (001) face of Si under SiO₂", "note": "In HSE06 and r²SCAN the H that is given off ends bonded to Si85, and not as a free atom.", "HSE06": 0.86, "HISS": 0.86, "LC-ωPBE": 0.82, "r²SCAN": 0.84, "r²SCAN+rVV10": 0.84, "RPBE": 0.94}, {"member": "a dangling bond on Si, backed by two Si and one O, at H116, 0.4 Å into the Si from interface 4, the lower (001) face of Si under SiO₂", "note": "In HSE06 and r²SCAN the H that is given off ends bonded to Si13, and not as a free atom. In HSE06 the path passes a well of at least 0.35 eV, so it is more than one step, and only one of its tops was climbed. In r²SCAN the path passes a well of at least 0.28 eV, so it is more than one step, and only one of its tops was climbed.", "HSE06": 0.97, "HISS": 0.97, "LC-ωPBE": 0.92, "r²SCAN": 0.96, "r²SCAN+rVV10": 0.96, "RPBE": 1.15}], "agreement": {"margin": 0.05, "all methods": {"on_each_member's_sign": {"agree": 2, "disagree": 0}, "on_each_pair's_order": {"agree": 1, "disagree": 0}}, "HISS against HSE06": {"on_each_member's_sign": {"agree": 2, "disagree": 0}, "on_each_pair's_order": {"agree": 1, "disagree": 0}, "mean_difference": 0.0, "mean_absolute_difference_as_percent_of_the_mean_size": 0.0, "mean_absolute_difference_in_changes_between_members_as_percent_of_their_mean_size": 0.0}, "LC-ωPBE against HSE06": {"on_each_member's_sign": {"agree": 2, "disagree": 0}, "on_each_pair's_order": {"agree": 1, "disagree": 0}, "mean_difference": -0.045, "mean_absolute_difference_as_percent_of_the_mean_size": 4.9, "mean_absolute_difference_in_changes_between_members_as_percent_of_their_mean_size": 9.1}, "r²SCAN against HSE06": {"on_each_member's_sign": {"agree": 2, "disagree": 0}, "on_each_pair's_order": {"agree": 1, "disagree": 0}, "mean_difference": -0.015, "mean_absolute_difference_as_percent_of_the_mean_size": 1.6, "mean_absolute_difference_in_changes_between_members_as_percent_of_their_mean_size": 9.1}, "r²SCAN+rVV10 against HSE06": {"on_each_member's_sign": {"agree": 2, "disagree": 0}, "on_each_pair's_order": {"agree": 1, "disagree": 0}, "mean_difference": -0.015, "mean_absolute_difference_as_percent_of_the_mean_size": 1.6, "mean_absolute_difference_in_changes_between_members_as_percent_of_their_mean_size": 9.1}, "RPBE against HSE06": {"on_each_member's_sign": {"agree": 2, "disagree": 0}, "on_each_pair's_order": {"agree": 1, "disagree": 0}, "mean_difference": 0.13, "mean_absolute_difference_as_percent_of_the_mean_size": 14.2, "mean_absolute_difference_in_changes_between_members_as_percent_of_their_mean_size": 90.9}}}, {"quantity": "the top's height over the separated reactants, with the site neutral, any molecule in the gas and any carrier at the band edge of Si, in eV", "methods_and_checks": ["Plane-wave PAW DFT, with waves that fade out about a cutoff of 510 eV and end at 561, the one k-point (¼, ¼, ¼) and 0.01 eV of Gaussian smearing. A learned potential proposed each route, and r²SCAN and HSE06 each relaxed its ends and its elastic band, unless a member's note says otherwise. The other hybrids are single points on HSE06's path, and the other functionals on r²SCAN's. Each member has its own lowest route, so the partner atoms can differ, as well as what the series changes. A route has a start and an end. Each is this route's own local minimum, with the reactants or the products side by side, and their lowest form can lie well under it. A site alone was relaxed once from the clean stack's structure, with no search for lower forms. Against 10 measured activation energies of H₂'s reaction with dangling bonds and of the H's loss, with zero-point terms, HSE06 was 0.35 eV off on average (16% of their size). That missed our marks, but beat predicting no change between like cases. The others' mean misses were: HISS 0.36 eV (17%), r²SCAN 0.39 eV (18%). At the Si and Ge of a channel, its barriers counted from H₂ in the gas were on average 0.33 eV too low (21%), and its energies to free an H atom 0.48 eV too high (18%). Some of the measured barriers count from H₂ dissolved in the oxide, which could move that first error by 0.1 eV (6%) either way. Those are all in Si, SiGe, SiC or SiO₂, and no other material's, passivant's or step's energy was checked."], "members": [{"member": "a dangling bond on Si, backed by two Si and one O, at H101, 0.4 Å into the Si from interface 1, the upper (001) face of Si under SiO₂", "note": "In HSE06 and r²SCAN the H that is given off ends bonded to Si85, and not as a free atom.", "HSE06": 0.97, "HISS": 0.94, "LC-ωPBE": 0.92, "r²SCAN": 0.9, "r²SCAN+rVV10": 0.79, "RPBE": 1.25}, {"member": "a dangling bond on Si, backed by two Si and one O, at H116, 0.4 Å into the Si from interface 4, the lower (001) face of Si under SiO₂", "note": "In HSE06 and r²SCAN the H that is given off ends bonded to Si13, and not as a free atom. In HSE06 the path passes a well of at least 0.35 eV, so it is more than one step, and only one of its tops was climbed. In r²SCAN the path passes a well of at least 0.28 eV, so it is more than one step, and only one of its tops was climbed.", "HSE06": 0.98, "HISS": 0.97, "LC-ωPBE": 0.95, "r²SCAN": 0.93, "r²SCAN+rVV10": 0.84, "RPBE": 1.25}], "agreement": {"margin": 0.05, "all methods": {"on_each_member's_sign": {"agree": 2, "disagree": 0}, "on_each_pair's_order": {"agree": 0, "disagree": 0, "too_close_to_tell": 1}}, "HISS against HSE06": {"on_each_member's_sign": {"agree": 2, "disagree": 0}, "on_each_pair's_order": {"agree": 0, "disagree": 0, "too_close_to_tell": 1}, "mean_difference": -0.02, "mean_absolute_difference_as_percent_of_the_mean_size": 2.1, "mean_absolute_difference_in_changes_between_members_as_percent_of_their_mean_size": null}, "LC-ωPBE against HSE06": {"on_each_member's_sign": {"agree": 2, "disagree": 0}, "on_each_pair's_order": {"agree": 0, "disagree": 0, "too_close_to_tell": 1}, "mean_difference": -0.04, "mean_absolute_difference_as_percent_of_the_mean_size": 4.1, "mean_absolute_difference_in_changes_between_members_as_percent_of_their_mean_size": null}, "r²SCAN against HSE06": {"on_each_member's_sign": {"agree": 2, "disagree": 0}, "on_each_pair's_order": {"agree": 0, "disagree": 0, "too_close_to_tell": 1}, "mean_difference": -0.06, "mean_absolute_difference_as_percent_of_the_mean_size": 6.2, "mean_absolute_difference_in_changes_between_members_as_percent_of_their_mean_size": null}, "r²SCAN+rVV10 against HSE06": {"on_each_member's_sign": {"agree": 2, "disagree": 0}, "on_each_pair's_order": {"agree": 0, "disagree": 0, "too_close_to_tell": 1}, "mean_difference": -0.16, "mean_absolute_difference_as_percent_of_the_mean_size": 16.4, "mean_absolute_difference_in_changes_between_members_as_percent_of_their_mean_size": null}, "RPBE against HSE06": {"on_each_member's_sign": {"agree": 2, "disagree": 0}, "on_each_pair's_order": {"agree": 0, "disagree": 0, "too_close_to_tell": 1}, "mean_difference": 0.275, "mean_absolute_difference_as_percent_of_the_mean_size": 28.2, "mean_absolute_difference_in_changes_between_members_as_percent_of_their_mean_size": null}}}, {"quantity": "the reaction energy between the separated reactants and products, in eV", "methods_and_checks": ["Plane-wave PAW DFT, with waves that fade out about a cutoff of 510 eV and end at 561, the one k-point (¼, ¼, ¼) and 0.01 eV of Gaussian smearing. A learned potential proposed each route, and r²SCAN and HSE06 each relaxed its ends and its elastic band, unless a member's note says otherwise. The other hybrids are single points on HSE06's path, and the other functionals on r²SCAN's. Each member has its own lowest route, so the partner atoms can differ, as well as what the series changes. A route has a start and an end. Each is this route's own local minimum, with the reactants or the products side by side, and their lowest form can lie well under it. A site alone was relaxed once from the clean stack's structure, with no search for lower forms. Against 10 measured activation energies of H₂'s reaction with dangling bonds and of the H's loss, with zero-point terms, HSE06 was 0.35 eV off on average (16% of their size). That missed our marks, but beat predicting no change between like cases. The others' mean misses were: HISS 0.36 eV (17%), r²SCAN 0.39 eV (18%). At the Si and Ge of a channel, its barriers counted from H₂ in the gas were on average 0.33 eV too low (21%), and its energies to free an H atom 0.48 eV too high (18%). Some of the measured barriers count from H₂ dissolved in the oxide, which could move that first error by 0.1 eV (6%) either way. Those are all in Si, SiGe, SiC or SiO₂, and no other material's, passivant's or step's energy was checked."], "members": [{"member": "a dangling bond on Si, backed by two Si and one O, at H101, 0.4 Å into the Si from interface 1, the upper (001) face of Si under SiO₂", "note": "In HSE06 and r²SCAN the H that is given off ends bonded to Si85, and not as a free atom.", "HSE06": 0.9, "HISS": 0.82, "LC-ωPBE": 0.78, "r²SCAN": 1.02, "r²SCAN+rVV10": 1.0, "RPBE": 1.14}, {"member": "a dangling bond on Si, backed by two Si and one O, at H116, 0.4 Å into the Si from interface 4, the lower (001) face of Si under SiO₂", "note": "In HSE06 and r²SCAN the H that is given off ends bonded to Si13, and not as a free atom. In HSE06 the path passes a well of at least 0.35 eV, so it is more than one step, and only one of its tops was climbed. In r²SCAN the path passes a well of at least 0.28 eV, so it is more than one step, and only one of its tops was climbed.", "HSE06": 0.88, "HISS": 0.81, "LC-ωPBE": 0.77, "r²SCAN": 1.01, "r²SCAN+rVV10": 0.99, "RPBE": 1.09}], "agreement": {"margin": 0.05, "all methods": {"on_each_member's_sign": {"agree": 2, "disagree": 0}, "on_each_pair's_order": {"agree": 0, "disagree": 0, "too_close_to_tell": 1}}, "HISS against HSE06": {"on_each_member's_sign": {"agree": 2, "disagree": 0}, "on_each_pair's_order": {"agree": 0, "disagree": 0, "too_close_to_tell": 1}, "mean_difference": -0.075, "mean_absolute_difference_as_percent_of_the_mean_size": 8.4, "mean_absolute_difference_in_changes_between_members_as_percent_of_their_mean_size": null}, "LC-ωPBE against HSE06": {"on_each_member's_sign": {"agree": 2, "disagree": 0}, "on_each_pair's_order": {"agree": 0, "disagree": 0, "too_close_to_tell": 1}, "mean_difference": -0.115, "mean_absolute_difference_as_percent_of_the_mean_size": 12.9, "mean_absolute_difference_in_changes_between_members_as_percent_of_their_mean_size": null}, "r²SCAN against HSE06": {"on_each_member's_sign": {"agree": 2, "disagree": 0}, "on_each_pair's_order": {"agree": 0, "disagree": 0, "too_close_to_tell": 1}, "mean_difference": 0.125, "mean_absolute_difference_as_percent_of_the_mean_size": 14.0, "mean_absolute_difference_in_changes_between_members_as_percent_of_their_mean_size": null}, "r²SCAN+rVV10 against HSE06": {"on_each_member's_sign": {"agree": 2, "disagree": 0}, "on_each_pair's_order": {"agree": 0, "disagree": 0, "too_close_to_tell": 1}, "mean_difference": 0.105, "mean_absolute_difference_as_percent_of_the_mean_size": 11.8, "mean_absolute_difference_in_changes_between_members_as_percent_of_their_mean_size": null}, "RPBE against HSE06": {"on_each_member's_sign": {"agree": 2, "disagree": 0}, "on_each_pair's_order": {"agree": 0, "disagree": 0, "too_close_to_tell": 1}, "mean_difference": 0.225, "mean_absolute_difference_as_percent_of_the_mean_size": 25.3, "mean_absolute_difference_in_changes_between_members_as_percent_of_their_mean_size": null}}}]}